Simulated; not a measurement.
{"formula": "YRh2GaGe", "space_group": "I4mm", "property": "optical response and colour of a metal", "method": {"name": "r²SCAN", "program": "dft", "known_error": "In our tests on 21 metals, its reflectance near 633 nm missed the measured one by 4 percentage points in the median, but by 19 to 28 in copper, TiN and AuAl₂, and in an earlier test by 38 in VN."}, "notes": ["The spectrum is that of independent particles, without local fields or spin–orbit coupling. The free electrons' damping isn't calculated, but taken as 0.1 eV. The transitions between bands are smeared by 0.1 eV, and their lifetimes, which would smooth peaks and dips, are left out.", "A reflectance is a flat surface's at normal incidence, and the colour is that of its mirror reflection in daylight. They and ε are means over polarisations. The film is free-standing and has that mean ε, and the sunlight is AM1.5G. The sphere is far smaller than the wavelength, and a value for a range is a mean over photon energy.", "The lowest plasmon is taken as the first energy at which ε₁ rises through zero with an ε₂ under 2, or under 5 if that zero is sharp. The strongest peak of energy loss can lie far higher. Over 8 eV ε₁ often grazes zero, so the plasmon can be many eV wide, and another zero could have counted. Its energy hasn't been tested against measurement."], "structure": {"cell": {"a": 4.156, "c": 10.14}, "sites": [["Y", "2a", 0, 0, 0], ["Rh", "4b", 0, 0.5, 0.2472], ["Ga", "2a", 0, 0, 0.3757], ["Ge", "2a", 0, 0, 0.6246]], "relaxed_in": "r²SCAN", "starting_structure": "a guess, made by putting other elements into another crystal's structure, and relaxing or resizing it with learned potentials"}, "values": {"unscreened_plasma_energy_of_free_electrons_eV": 4.86, "least_unscreened_plasma_energy_over_polarisations_eV": 4.05, "polarisation_of_plasmon_and_onset": "along c", "lowest_plasmon_eV": 14.92, "interband_onset_eV": null, "reflectance_percent": {"450 nm": 44, "550 nm": 51, "633 nm": 58, "650 nm": 57}, "permittivity_at_633_nm": {"ε1": -3.5, "ε2": 18}, "interband_ε2": {"0.5 eV": 26, "0.75 eV": 30, "1 eV": 27, "1.25 eV": 23, "1.5 eV": 20, "2 eV": 17, "3 eV": 8.6, "5 eV": 8.2}, "plasmonic_quality_−ε1/ε2_at_633_nm": 0.19, "colour_CIELAB": {"L*": 77, "a*": 3, "b*": 7, "C*": 8}, "sunlight_absorbed_by_an_opaque_piece_percent": 43, "daylight_through_a_10_nm_film_percent": 32, "width_of_hyperbolic_range_eV": 0.0, "absorption_of_a_small_sphere_in_water_um2_per_um3": {"400 to 700 nm": 21, "700 to 1350 nm": 5.8}, "mean_interband_ε2_from_800_to_2500_nm": 26}, "ground_state": {"method": "r²SCAN", "program": "dft", "energy_above_hull_meV_per_atom": 0, "magnetic_order": "none"}, "notes_on_the_results": {"notes": ["The free electrons' plasma energy is 4.86 eV (4.1 across c and 6.2 along c). The plasmon is given for light polarised along c, where the crystal conducts best. That polarisation's ε₁ first rises through zero at 2.58 eV, but with an ε₂ of 5.8 that is too damped to count as a plasmon. The lowest zero that is sharp, or has little loss, is the plasmon at 14.92 eV.", "Up to 8 eV, the mean ε₂ of the transitions between bands has a local peak of 32 at 0.7 eV. For light polarised along c, the ε₂ of the transitions between bands is already over 1 at 0.3 eV, the lowest energy that is looked at, so no onset is given. A clear window, in which it stays under 1 just above the plasmon, is looked for only where the plasmon lies under 5 eV.", "At 633 nm, depending on the polarisation, it reflects 57% across c and 59% along c, a contrast of 3 points by the unrounded values.", "The absorption of a small sphere of it in water has no strong, clear peak between 0.5 and 5 eV, but rises to 54 μm² per μm³ by 5 eV. The sphere's plasmon needs ε₁ near −3.5 and a small ε₂.", "From 6.31 eV to 7.63 eV, ε₁ is negative for one polarisation and positive for another, and that is the widest of several such stretches. But to count as hyperbolic it has to be larger in size than ε₂ in both, and no such range is 0.05 eV wide. Within that stretch it comes nearest at 7.04 eV, where ε is 1.4 + 6.4i across c and −1.8 + 6.3i along c."]}, "run_times": {"this_property": ["r²SCAN single point with independent-particle optics (5 atoms, 864 k-points, 79 bands, k·p interpolation between the k-points): 63 s on 4 vCPUs (AMD EPYC)."]}}